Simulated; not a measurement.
{"formula": "CaNi3As2", "space_group": "C2/m", "property": "optical response and colour of a metal", "method": {"name": "r²SCAN", "program": "dft", "known_error": "In our tests on 21 metals, its reflectance near 633 nm missed the measured one by 4 percentage points in the median, but by 19 to 28 in copper, TiN and AuAl₂, and in an earlier test by 38 in VN."}, "notes": ["The spectrum is that of independent particles, without local fields or spin–orbit coupling. The free electrons' damping isn't calculated, but taken as 0.1 eV. The transitions between bands are smeared by 0.1 eV, and their lifetimes, which would smooth peaks and dips, are left out.", "A reflectance is a flat surface's at normal incidence, and the colour is that of its mirror reflection in daylight. They and ε are means over polarisations. The film is free-standing and has that mean ε, and the sunlight is AM1.5G. The sphere is far smaller than the wavelength, and a value for a range is a mean over photon energy.", "The lowest plasmon is taken as the first energy at which ε₁ rises through zero with an ε₂ under 2, or under 5 if that zero is sharp. The strongest peak of energy loss can lie far higher. Over 8 eV ε₁ often grazes zero, so the plasmon can be many eV wide, and another zero could have counted. Its energy hasn't been tested against measurement."], "caution": "The crystal's structure or ground state is in some doubt; see the notes after the results.", "structure": {"cell": {"a": 14.739, "b": 3.812, "c": 7.196, "beta": 114.06}, "sites": [["Ca", "4i", 0.15, 0, 0.064], ["Ni", "4i", 0.0463, 0, 0.3862], ["Ni", "4i", 0.3144, 0, 0.5556], ["Ni", "4i", 0.4102, 0, 0.3422], ["As", "4i", 0.1913, 0, 0.6818], ["As", "4i", 0.4774, 0, 0.803]], "relaxed_in": "r²SCAN", "starting_structure": "a calculated one from the Alexandria database"}, "values": {"unscreened_plasma_energy_of_free_electrons_eV": 2.94, "least_unscreened_plasma_energy_over_polarisations_eV": 2.46, "polarisation_of_plasmon_and_onset": "in the direction in which the crystal conducts best", "lowest_plasmon_eV": 16.74, "interband_onset_eV": null, "reflectance_percent": {"450 nm": 41, "550 nm": 46, "633 nm": 49, "650 nm": 49}, "permittivity_at_633_nm": {"ε1": -1.3, "ε2": 13}, "interband_ε2": {"0.5 eV": 85, "0.75 eV": 51, "1 eV": 29, "1.25 eV": 16, "1.5 eV": 14, "2 eV": 13, "3 eV": 8.5, "5 eV": 6.5}, "plasmonic_quality_−ε1/ε2_at_633_nm": 0.1, "colour_CIELAB": {"L*": 74, "a*": 1, "b*": 5, "C*": 5}, "sunlight_absorbed_by_an_opaque_piece_percent": 45, "daylight_through_a_10_nm_film_percent": 37, "width_of_hyperbolic_range_eV": 0.0, "absorption_of_a_small_sphere_in_water_um2_per_um3": {"400 to 700 nm": 23, "700 to 1350 nm": 8.1}, "mean_interband_ε2_from_800_to_2500_nm": 35}, "ground_state": {"method": "r²SCAN", "program": "dft", "energy_above_hull_meV_per_atom": 41, "magnetic_order": "none"}, "notes_on_the_results": {"notes": ["The free electrons' plasma energy is 2.94 eV (3.5 along b, 2.7 at 41° from c and 2.5 at 17° from a). The plasmon is given for light polarised in the direction in which the crystal conducts best. That polarisation's ε₁ first rises through zero at 3.57 eV, but with an ε₂ of 4.8 that is too damped to count as a plasmon. With such a loss a zero counts only if its width is under a fifth of its energy, and this one's width is 1.13 eV. The lowest zero that is sharp, or has little loss, is the plasmon at 16.74 eV.", "For light polarised in the direction in which the crystal conducts best, the ε₂ of the transitions between bands is already over 1 at 0.3 eV, the lowest energy that is looked at, so no onset is given. A clear window, in which it stays under 1 just above the plasmon, is looked for only where the plasmon lies under 5 eV.", "At 633 nm, by axis, ε is −3.2 + 13i at 28° from a, −2.2 + 15i along b and 1.4 + 12i at 52° from c. Depending on the polarisation, the reflectance runs from 43 to 52%, a contrast of 9 points.", "The absorption of a small sphere of it in water has no strong, clear peak between 0.5 and 5 eV, but rises to 52 μm² per μm³ by 5 eV. The sphere's plasmon needs ε₁ near −3.5 and a small ε₂.", "From 1.54 eV to 3.56 eV, ε₁ is negative for one polarisation and positive for another, and that is the widest of several such stretches. But to count as hyperbolic it has to be larger in size than ε₂ in both, and no such range is 0.05 eV wide. Within that stretch it comes nearest at 3.08 eV, where ε is −1.7 + 7.3i along b and 2.8 + 7.9i at 47° from c.", "The remaining notes are on the crystal's structure and ground state.", "The crystal lies 41 meV per atom above another structure of this formula, one from Alexandria in space group C2/m too but with its atoms arranged differently."]}, "run_times": {"this_property": ["r²SCAN single point with independent-particle optics (12 atoms, 384 k-points, 193 bands, k·p interpolation between the k-points): 97 s on 16 vCPUs (Intel Xeon)."]}}